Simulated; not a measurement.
{"formula": "PrVGe3", "space_group": "P6_3/mmc", "property": "altermagnetism and spin splitting", "method": {"name": "r²SCAN", "program": "our DFT code", "known_error": "Its classing of a given order agreed with a second analysis for all 137 antiferromagnets in our tests, and r²SCAN overstated the largest splitting by 40% in the one metal that we set against photoemission (Yang et al., arXiv:2405.12575)."}, "notes": ["A mean splitting is over a k-mesh with points where symmetry allows no splitting, which in our tests made it typically 5% too low, and can hide most of a small one.", "The class leaves out the moments of the 4f electrons that are held in the core, and so holds only while those have no order of their own.", "The remaining notes are on the crystal's structure and ground state.", "Pr is calculated as trivalent, with its 4f electrons held in the core, so their moment and levels are left out. Its PAW file is pslibrary's, regenerated with an added f projector that was set by agreement with VASP.", "r²SCAN can give a metal moments that are too large, or that the real one lacks, and can choose the wrong order."], "structure": {"cell": {"a": 6.236, "c": 5.776}, "sites": [["Pr", "2c", "1/3", "2/3", 0.25], ["V", "2a", 0, 0, 0], ["Ge", "6h", 0.803, 0.606, 0.25]], "relaxed_in": "r²SCAN", "starting_structure": "a calculated one from the Materials Project"}, "values": {"is_altermagnet_without_4f_moments": true, "largest_spin_moment_within_a_sphere_without_4f_moments_μB": 1.56, "wave_type": "g", "mean_splitting_in_the_top_1_eV_of_filled_states_eV": 0.041, "mean_splitting_in_the_bottom_1_eV_of_empty_states_eV": 0.055, "largest_splitting_in_those_filled_states_eV": 0.225, "largest_spin_polarisation_of_a_current_percent": 0, "is_clearly_below_other_sorts_of_order": null, "best_other_order_less_best_altermagnet_meV_per_magnetic_atom": 48}, "ground_state": {"method": "r²SCAN", "program": "our DFT code", "energy_above_hull_meV_per_atom": 0, "magnetic_order_without_4f_moments": "antiferromagnetic"}, "notes_on_the_results": {"notes": ["In the calculated order, spins are opposed in all of the V–V pairs at 2.89 Å. The real crystal's pattern can be another.", "It is an altermagnet, of g-wave type. No translation or inversion takes one spin's atoms to the other's, but a sixfold screw rotation does. So the two spins' bands are split, with a sign that changes across four surfaces through Γ. Of the orders that were searched, the best that isn't an altermagnet lies 48 meV per V higher. That compares the best order of each sort on the structure and k-points of the search's rougher runs, and so leaves out what each gains by relaxing. An order that alternates from cell to cell is no altermagnet. For each of the 3 distinct ways to double the cell, the one that is most like this order was also run, with no atom moved from this order's own relaxed structure. The lowest of those, which alternates across the (100) planes, lies 54 meV per V higher. The energy that is given for the best other order counts the lowest of the doubled cells too.", "The splittings leave out spin–orbit coupling, and are between each band and the same band of the other spin at its k-point. The largest splitting found in the top 1 eV of the filled states is 0.23 eV, between −0.45 and −0.23 eV from the Fermi level, at a point near k = (0.35, 0, 0.22). Bands are paired in order of energy, which understates a splitting where they cross. By its symmetry, a current is unpolarised in every direction. Here k is in the reciprocal axes of the conventional cell."]}, "run_times": {"this_property": ["Our DFT code, r²SCAN single point (10 atoms, 288 k-points, spin-polarised): 26 s on 4 vCPUs (AMD EPYC).", "Our DFT code, r²SCAN single point, 3 runs (20 atoms, 144 k-points, spin-polarised): 27 to 52 s each on 16 vCPUs (AMD EPYC), summing to 1.9 min.", "Together these used 32 vCPU-minutes."]}}